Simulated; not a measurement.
{"formula": "Sc3Ir2In4", "space_group": "P-6", "property": "magnetic moments under pressure", "method": {"name": "r²SCAN, from cells of slightly less and more volume with the shape and atoms relaxed, at 0 K", "program": "dft", "known_error": "In our tests of r²SCAN on three strongly magnetic metals, the net moment's fall with pressure was within 12% of the measured one in two of them, but three times too small in YFe₂, and in 29 crystals whose d ln m/d ln V was 1 or more, another meta-GGA found no magnetic order in half, and typically differed by a factor of two in the rest."}, "notes": ["The values leave out spin–orbit coupling."], "caution": "The crystal's structure or ground state is in some doubt; see the notes after the results.", "structure": {"cell": {"a": 7.814, "c": 3.415}, "sites": [["Sc", "3j", 0.0407, 0.4059, 0], ["Ir", "1a", 0, 0, 0], ["Ir", "1d", "1/3", "2/3", 0.5], ["In", "1f", "2/3", "1/3", 0.5], ["In", "3k", 0.2744, 0.27, 0.5]], "relaxed_in": "r²SCAN", "starting_structure": "a calculated one, made by putting other elements into a structure from the Materials Project or the Crystallography Open Database and relaxing it with the learned potential PET-OMat"}, "values": {"log_moment_slope_with_log_volume": null, "hydrostatic_bulk_modulus_GPa": 92.0}, "ground_state": {"method": "r²SCAN", "program": "dft", "energy_above_hull_meV_per_atom": 0, "magnetic_order": "ferromagnetic", "kind_of_order_is_decided_in_this_method": false}, "notes_on_the_results": {"notes": ["With 2% less and more volume (steps of 0.02 in ln V), and the shape and atoms relaxed, in the same magnetic order, the pressure changes by +1.94 and −1.74 GPa, which is a bulk modulus of 92.0 GPa. Each 1% of volume changes a by 0.17% and c by 0.66%.", "The moments are too weak for a slope, at 0.038 μB per atom. From the squeezed cell to the stretched one, the integral of the spin density's size is 0.040, 0.038 and 0.040 μB per atom.", "The remaining notes are on the crystal's structure and ground state.", "The magnetic order is undecided, since the lowest states are too close to rank with confidence. DFT often gives a metal weak moments that the real one lacks, so this one's may not be real."]}, "run_times": {"this_property": ["r²SCAN relaxation in a fixed cell, 7 runs (9 atoms, 735 k-points, spin-polarised): from 19 s (2 steps) to 68 s (4 steps) on 16 vCPUs, summing to 4.9 min."]}}